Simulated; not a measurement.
{"formula": "Ba2Cu2ThS5", "space_group": "C2/m", "property": "surface energy and band edges", "of": {"face": "(0 0 1)", "termination": "half a plane of S, with BaS at 1.61 Å beneath it as cut"}, "method": {"name": "r²SCAN on a slab, with HSE06 for the band edges that are marked so", "program": "dft", "known_error": "In our tests on ten faces, ionisation energies were on average 0.4 eV off in HSE06 and 0.8 in r²SCAN, and up to 1.1 and 1.7 too low (MgO), and seven faces' affinities 0.3 and 0.4 eV off on average, and up to 0.9 and 1.2; the surface energy is untested."}, "notes": ["The band edges are the crystal's own, and leave out the face's states in the gap.", "The cut leaves half of one plane on each side, and a face that ends in a whole plane can have very different values.", "The cut breaks 14.2 Ba–S (3.09 to 3.40 Å) and 3.5 Cu–S (2.31 Å) bonds per nm², for the two new faces together.", "The slab is bare and stoichiometric. A learned potential (PET-OMat) chose its cut and starting positions, from which r²SCAN relaxed it, with its middle held. A reconstruction may have been missed.", "The values leave out spin–orbit coupling.", "The remaining notes are on the crystal's structure and ground state.", "r²SCAN puts Cu's and Ag's filled d levels too high, so such a compound's gap is typically 0.6 to 1.1 eV too narrow, and can close."], "structure": {"cell": {"a": 13.657, "b": 4.128, "c": 9.44, "beta": 115.47}, "sites": [["Ba", "4i", 0.1759, 0, 0.6901], ["Cu", "4i", 0.4471, 0, 0.7014], ["Th", "2a", 0, 0, 0], ["S", "2d", 0, 0.5, 0.5], ["S", "4i", 0.1453, 0, 0.3127], ["S", "4i", 0.3867, 0, 0.0694]], "relaxed_in": "r²SCAN", "starting_structure": "a measured one from the Crystallography Open Database", "slab": {"atoms": 60, "thickness_A": 25.6, "surface_cell": {"a": 7.13, "b": 8.26, "gamma": 73.2}}}, "values": {"surface_energy_J_per_m2": 0.78, "ionisation_energy_eV": 5.74, "electron_affinity_eV": 4.64, "ionisation_energy_hse06_eV": 6.4, "electron_affinity_hse06_eV": 4.66, "gap_at_face_eV": 0.84, "filled_surface_states_above_valence_top_eV": 0.26, "tensile_surface_stress_averaged_over_directions_N_per_m": 0.3, "outer_atoms_move_out_from_slab_middle_A": {"S": -0.07}}, "ground_state": {"method": "r²SCAN", "program": "dft", "energy_above_hull_meV_per_atom": 0, "magnetic_order": "none"}, "notes_on_the_results": {"notes": ["Another cut of this face gives 0.68 J/m², as the mean of its two sides."]}, "run_times": {"this_property": ["The learned potential PET-OMat, first guess at the structure, which DFT may not use (10 atoms): 11 s on 4 vCPUs (AMD EPYC).", "The learned potential PET-OMat, screening and relaxations of candidate slabs, 3 runs (at most 128 atoms): from 35 s (1 face) to 4.8 min (15 faces) on 16 vCPUs, summing to 6.0 min.", "r²SCAN relaxation in a fixed cell, 8 runs (cell with vacuum): from 18 s (30 atoms, 8 k-points, 4 steps) to 43 s (30 atoms, 36 k-points, 5 steps) on 16 vCPUs, summing to 3.8 min.", "r²SCAN single point, 10 runs: from 10 s (20 atoms, 4×4×4 k-mesh) to 49 s (60 atoms, 16 k-points, cell with vacuum) on 16 vCPUs, summing to 3.6 min.", "r²SCAN single point, 9 runs: from 8 s (10 atoms, 45 k-points) to 67 s (30 atoms, 8 k-points, cell with vacuum) on 4 vCPUs, summing to 5.3 min.", "r²SCAN single point with band energies, 4 runs (cell with vacuum): from 43 s (40 atoms, 21 k-points, bands at 21 k-points) to 88 s (60 atoms, 16 k-points, bands at 20 k-points) on 16 vCPUs (AMD EPYC), summing to 4.3 min.", "r²SCAN single point with band energies, 2 runs (10 atoms, bands at 1 k-point): 7 s (36 k-points) and 12 s (81 k-points) on 4 vCPUs (AMD EPYC).", "HSE06 single point with band energies (10 atoms, 81 k-points, bands at 1 k-point): 25 s on 16 vCPUs (AMD EPYC).", "HSE06 single point, 4 runs (cell with vacuum): from 32 s (30 atoms, 3 k-points) to 95 s (40 atoms, 6 k-points) on 16 vCPUs (AMD EPYC), summing to 4.0 min.", "Together these used 6.3 vCPU-hours.", "These runs were for 4 cuts of its faces together."]}}